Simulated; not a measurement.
{"formula": "BaSi6N8", "space_group": "Imm2", "property": "point defect", "of": {"defect": "Si vacancy", "site": ["Si", "4d", 0, 0.3715, 0.4835]}, "method": {"name": "HSE06 supercell at one k-point, with the atoms held where r²SCAN left them after a search in PBEsol, and corrected for its size", "program": "VASP 6.6.1, with our DFT code for the band gap and the permittivities, and pydefect 0.10.1 for the correction", "known_error": "This sort of defect wasn't checked systematically, but donors' levels deeper than 0.1 eV were 0.3 eV from measured ones on average, and anion vacancies' 0.5 eV."}, "notes": ["Only the nearest neighbours are listed, so longer bonds may be left out.", "The remaining notes are on the crystal's structure and ground state.", "The gap in r²SCAN is typically 20 to 30% too narrow, by our tests."], "caution": "Some of these results are doubtful; see the notes after them.", "structure": {"cell": {"a": 7.938, "b": 9.356, "c": 4.841}, "sites": [["Ba", "2a", 0, 0, 0], ["Si", "4d", 0, 0.3715, 0.4835], ["Si", "8e", 0.2011, 0.3392, 0.9884], ["N", "4c", 0.2154, 0, 0.5445], ["N", "4d", 0, 0.3176, 0.1386], ["N", "8e", 0.1794, 0.2982, 0.6371]], "relaxed_in": "r²SCAN", "starting_structure": "a calculated one from the Materials Project"}, "values": {"host_band_gap_eV": 4.52, "stable_charges": null, "transition_levels": [{"charges": "+4/+2", "above_valence_band_eV": 0.43, "below_conduction_band_eV": 4.08}, {"charges": "+2/+1", "above_valence_band_eV": 0.78, "below_conduction_band_eV": 3.73}, {"charges": "+1/-1", "above_valence_band_eV": null, "below_conduction_band_eV": null}, {"charges": "-1/-2", "above_valence_band_eV": 1.78, "below_conduction_band_eV": 2.73}, {"charges": "-2/-3", "above_valence_band_eV": 2.95, "below_conduction_band_eV": 1.57}, {"charges": "-3/-4", "above_valence_band_eV": 4.09, "below_conduction_band_eV": 0.43}]}, "ground_state": {"method": "r²SCAN", "program": "our DFT code", "energy_above_hull_meV_per_atom": 0, "magnetic_order": "none"}, "notes_on_the_results": {"notes": ["Charges from +4 to −4 were calculated, in a supercell of 90 atoms whose images lie 9.7 Å apart. There, at one mean-value k-point, away from Γ, VASP relaxed 31 defect structures with PBEsol, and then, with r²SCAN, the best at each charge that the defect held. A relaxation stops, often at its first step in the second functional, once it is predicted to gain under 4 meV more in the first or 8 meV in the second, and that gain is counted. One that runs out of steps may have up to 50 meV left. The size correction (after Kumagai and Oba) uses a static permittivity of 10.2 to 11.1 by axis. Of two sites it is on the one that is lowest at a charge of 0, by 2.69 eV in PBEsol. Its other charges were started only there, and on another site its levels may differ.", "VASP then ran HSE06 on nine of the defect's structures and on the perfect cell, with the atoms held. Those are the states that were stable in r²SCAN or might become so, and the hybrid hasn't tested any other charge. The valence-band top is the perfect cell's highest level, moved by r²SCAN's step from its k-point to the true top, and the gap of 4.5 eV is HSE06's by our DFT code.", "The study in r²SCAN has these doubts. The closed shell at a charge of 0 came out unstable beside a stable open one, from whose structure it wasn't started. So a lower form or spin of it may have been missed, and its energy and levels aren't settled. Two or more of the vacancy's holes can bond the anions around it in many ways, and the search began from few of those. In our tests on cations' vacancies a wider one lowered some states by over 1 eV, and changed the stable charges of 25 of 38, mostly by adding a positive one low in the gap. So at the charges that hold that many holes the energy may be too high, and a stable charge or a level may be missing or wrong. The hybrid ran only on its structures, so a level beside a charge of 0 isn't settled here either.", "As the Fermi level rises through the gap, the defect's charge seems to go from +4 to +2, then +1, then −1, then −2, then −3, then −4. (+4/+2) lies 0.43 eV above the valence-band top and 4.08 eV below the conduction-band bottom. It takes more than one electron at once (negative U), and there the charge +3 lies 0.17 eV higher. (+2/+1) lies 0.78 eV above the valence-band top and 3.73 eV below the conduction-band bottom. (+1/−1) isn't settled, and came out 0.95 eV above the valence-band top and 3.57 eV below the conduction-band bottom. It takes more than one electron at once (negative U), and there the charge 0 lies 0.26 eV higher. (−1/−2) lies 1.78 eV above the valence-band top and 2.73 eV below the conduction-band bottom. (−2/−3) lies 2.95 eV above the valence-band top and 1.57 eV below the conduction-band bottom. (−3/−4) lies 4.09 eV above the valence-band top and 0.43 eV below the conduction-band bottom.", "Counting from the valence-band top, the study from r²SCAN's energies, in the same gap, has (+4/+2) at 0.45 eV; (+2/+1) at 0.82 eV; (+1/−1) at 0.88 eV; (−1/−2) at 1.92 eV; (−2/−3) at 2.92 eV; (−3/−4) at 4.22 eV. Not all of that study's levels are settled.", "At a charge of −1, with one unpaired electron and 71% of the atoms' spin on one N, its 3 nearest N (at first 1.75 Å away) move about 0.15 Å outwards. At a charge of +1, with one unpaired electron and 80% of the atoms' spin on two N, one N atom nearby moves 2.2 Å, into the empty site, and then has 2 N at 1.43 Å. At a charge of −2, its 3 nearest N (at first 1.75 Å away) move about 0.15 Å outwards. At a charge of +2, one N atom nearby moves 1.9 Å, into the empty site, and then has 2 N at 1.35 Å. At a charge of −3, with one unpaired electron and 57% of the atoms' spin on one Si, its 3 nearest N (at first 1.75 Å away) move about 0.2 Å outwards.", "At a charge of +2, HSE06 leaves a force of 1.4 eV/Å, net of any in the perfect cell, on an atom, so that state might gain up to some tenths of an eV by relaxing.", "In the study in r²SCAN, the last electron at a charge of −4 is bound hardly more deeply, if at all, than one that traps itself in the perfect crystal, which gains perhaps 0.38 eV with its self-interaction avoided. So it may belong or pass to the host, and that charge may not be stable. HSE06 often makes so wide a gap too narrow, by a few tenths of an eV or, in the widest, by over 2 eV, so levels may lie further from one edge or both than is given, and one just inside the true gap may be missed."]}, "run_times": {"this_property": ["Our DFT code, r²SCAN single point (15 atoms, 45 k-points): 5 s on 4 vCPUs (AMD EPYC).", "Our DFT code, HSE06 single point with band energies (15 atoms, 32 k-points, bands at 2 k-points): 37 s on 16 vCPUs (AMD EPYC).", "Our DFT code, r²SCAN single point with band energies (15 atoms, 135 k-points, bands at 4 k-points): 9 s on 4 vCPUs (AMD EPYC).", "Our DFT code, r²SCAN DFPT Γ-point phonons, permittivity and Born charges with their ground state (15 atoms, 45 k-points, further k-points of its own for the field's response): 22 s on 16 vCPUs (AMD EPYC).", "pydefect, finite-size charge corrections, 41 runs: 2 to 5 s each on 4 vCPUs, summing to 2.1 min.", "Its runs, timed or not, include those on the perfect crystal, and the semilocal search for the defect's structures."]}}